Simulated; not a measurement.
{"formula": "C11H15Cl2NO2", "space_group": "P2_1", "property": "refractive index and optical absorption", "method": {"name": "r²SCAN+rVV10 by independent particles, moved to HSE06's gap, without excitons, local fields, phonons or spin–orbit coupling", "program": "dft", "known_error": "In our tests on three crystals of molecules or rare-gas atoms the refractive index was 6 to 9% too high, partly because their relaxed cells are denser than the measured ones."}, "notes": ["Local fields, which are strong in a molecule or a molecular ion, would lower the index most along its bonds, and can halve the birefringence, though they hardly changed a carbonate's.", "The onsets rest on HSE06's gap, which is too narrow in such crystals, and leave out excitons, which lower a real edge and so take back much of that error, or reverse it. In our two tests, that gap lay 0.3 and 0.4 eV above the measured edge of absorption.", "Coordinates of k are in the reciprocal axes of the conventional cell.", "The remaining notes are on the crystal's structure and ground state.", "In a crystal of molecules, the gap in r²SCAN+rVV10 was typically 35 to 45% narrower than by G₀W₀ in our tests."], "values": {"refractive_index_at_long_wavelengths": 1.68, "electronic_permittivity": 2.84, "refractive_index_at_589_nm": 1.71, "refractive_index_at_589_nm_by_polarisation": {"at 9° from a": 1.63, "along b": 1.71, "nearly perpendicular to the ab plane": 1.79}, "birefringence_at_long_wavelengths": 0.135, "birefringence_at_589_nm": 0.154, "abbe_number": 33, "onset_of_direct_absorption_at_1_per_μm_eV": 5.18, "onset_above_band_gap_eV": 0.0, "onset_of_direct_absorption_at_10_per_μm_eV": 5.34, "direct_absorption_at_589_nm_per_μm": 0, "efficiency_of_an_ideal_solar_cell_0.5_μm_thick_by_direct_absorption_percent": 0.0}, "structure": {"cell": {"a": 7.163, "b": 6.004, "c": 14.088, "beta": 88.39}, "sites": [["C", "2a", 0.0995, 0, 0.2049], ["C", "2a", 0.1154, 0.4812, 0.7873], ["C", "2a", 0.1347, 0.393, 0.6113], ["C", "2a", 0.182, 0.1972, 0.2564], ["C", "2a", 0.1753, 0.2501, 0.8207], ["C", "2a", 0.1823, 0.5307, 0.6868], ["C", "2a", 0.1831, 0.4477, 0.518], ["C", "2a", 0.2815, 0.6434, 0.5002], ["C", "2a", 0.2838, 0.7235, 0.6665], ["C", "2a", 0.333, 0.7819, 0.5737], ["C", "2a", 0.3729, 0.238, 0.8527], ["H", "2a", 0.0559, 0.2411, 0.6243], ["H", "2a", 0.0874, 0.9167, 0.0587], ["H", "2a", 0.0855, 0.1861, 0.8785], ["H", "2a", 0.1139, 0.3525, 0.2366], ["H", "2a", 0.1609, 0.8458, 0.2309], ["H", "2a", 0.157, 0.1788, 0.0784], ["H", "2a", 0.1438, 0.3401, 0.4602], ["H", "2a", 0.1607, 0.1285, 0.7633], ["H", "2a", 0.1658, 0.1732, 0.3327], ["H", "2a", 0.1752, 0.6062, 0.8342], ["H", "2a", 0.2999, 0.9624, 0.0993], ["H", "2a", 0.331, 0.2109, 0.2392], ["H", "2a", 0.3266, 0.8291, 0.7245], ["H", "2a", 0.4099, 0.9332, 0.5586], ["H", "2a", 0.4602, 0.544, 0.0824], ["O", "2a", 0.4068, 0.0488, 0.8977], ["O", "2a", 0.4895, 0.3827, 0.8378], ["N", "2a", 0.1628, 0.0154, 0.1028], ["Cl", "2a", 0.1963, 0.51, 0.0351], ["Cl", "2a", 0.3459, 0.7173, 0.3841]], "relaxed_in": "r²SCAN+rVV10", "starting_structure": "a measured one from the Crystallography Open Database"}, "ground_state": {"method": "r²SCAN+rVV10", "program": "dft", "energy_above_hull_meV_per_atom": 144, "magnetic_order": "none"}, "notes_on_the_results": {"notes": ["Every transition is moved up by 0.82 eV, which makes the least direct gap 5.18 eV, as in HSE06. That is also its band gap.", "The transition across r²SCAN+rVV10's least direct gap, at the zone-boundary point k = (0, 0, 0.5), is weak: its Kane energy 2|p|²/m is 0.78 eV, as a mean over polarisations. The first transition at that point whose mean Kane energy is 1 eV or more lies 0.61 eV higher.", "Some polarisation reaches 1 per μm at 5.18 eV, and at 5.33 eV all of them do, a spread of 0.15 eV. The first polarisation lies along b and the last at 44° from a, 90° apart.", "Up to 12 eV, the mean ε₂, smoothed by 0.1 eV, has peaks of 3.4 at 5.7 eV, 1.9 at 8.0 eV and 3.6 at 11.3 eV.", "The remaining notes are on the crystal's structure and ground state.", "Its volume ends 6% smaller than in the measured structure from which it began. The calculation leaves out thermal and zero-point expansion."]}, "run_times": {"this_property": ["HSE06 single point with band energies (62 atoms, 8 k-points, bands at 4 k-points): 29 s on 16 vCPUs (AMD EPYC).", "r²SCAN+rVV10 single point with independent-particle optics (62 atoms, 32 k-points, 16-point k-mesh for the optics, 238 bands, k·p interpolation between the k-points): 42 s on 16 vCPUs (AMD EPYC).", "r²SCAN+rVV10 single point with independent-particle optics (62 atoms, 32 k-points, 1 k-point for the optics, 93 empty bands): 45 s on 16 vCPUs (AMD EPYC).", "Together these used 31 vCPU-minutes."]}}